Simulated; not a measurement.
{"series": "Ions by the loss of OSiMe3 from MCl2(OSiMe3), in the gas", "what_changes": "the central atom, M", "about": "These values are gathered from the members' own records, and the series may have further members that aren't given here. A pair of members is compared in the methods that have both. The methods disagree on it if two put it in opposite orders, each by more than any stated margin, and it's otherwise too close to tell if one is within that margin. Signs are counted likewise. A percentage is null where the mean size is within the margin. Agreement between methods doesn't show that they're right.", "quantities": [{"quantity": "the threshold at 0 K of dissociative attachment, with the electron on what is lost, in eV", "methods_and_checks": ["A threshold is the least energy that an electron has to bring for the parts at rest, with no barrier or resonance calculated, and a negative one means that the step gives out energy. Single points in PySCF, in a triple-zeta basis with diffuse functions (quadruple zeta for CCSD(T)), on ωB97X-D3(BJ) structures, with a shared spin–orbit shift and, unless the value is vertical, zero-point energy. A member may never have been made. Each ion has the lowest form that any start reached. Other isomers weren't searched for, and may lie lower. Thresholds of attachment aren't checked against measurements."], "members": [{"member": "e⁻ + ScCl2(OSiMe3) → ScCl2 + OSiMe3⁻", "note": "ωB97M-V is 0.40 eV from CCSD(T) for this value, so the main value is unsure.", "ωB97M-V": 2.86, "PBE0-D3(BJ)": 3.02, "r²SCAN-D4": 2.98, "B2GP-PLYP-D3(BJ)": 3.15, "CCSD(T)": 3.26}, {"member": "e⁻ + YCl2(OSiMe3) → YCl2 + OSiMe3⁻", "ωB97M-V": 2.95, "PBE0-D3(BJ)": 2.9, "r²SCAN-D4": 2.87, "B2GP-PLYP-D3(BJ)": 2.9, "CCSD(T)": 2.91}, {"member": "e⁻ + LaCl2(OSiMe3) → LaCl2 + OSiMe3⁻", "ωB97M-V": 2.92, "PBE0-D3(BJ)": 2.83, "r²SCAN-D4": 2.74, "B2GP-PLYP-D3(BJ)": 2.82, "CCSD(T)": 2.82}, {"member": "e⁻ + BCl2(OSiMe3) → BCl2 + OSiMe3⁻", "ωB97M-V": 3.68, "PBE0-D3(BJ)": 3.56, "r²SCAN-D4": 3.37, "B2GP-PLYP-D3(BJ)": 3.57, "CCSD(T)": 3.51}, {"member": "e⁻ + AlCl2(OSiMe3) → AlCl2 + OSiMe3⁻", "ωB97M-V": 2.85, "PBE0-D3(BJ)": 2.71, "r²SCAN-D4": 2.66, "B2GP-PLYP-D3(BJ)": 2.82, "CCSD(T)": 2.79}, {"member": "e⁻ + GaCl2(OSiMe3) → GaCl2 + OSiMe3⁻", "ωB97M-V": 1.51, "PBE0-D3(BJ)": 1.51, "r²SCAN-D4": 1.44, "B2GP-PLYP-D3(BJ)": 1.62}, {"member": "e⁻ + InCl2(OSiMe3) → InCl2 + OSiMe3⁻", "ωB97M-V": 0.8, "PBE0-D3(BJ)": 0.77, "r²SCAN-D4": 0.69, "B2GP-PLYP-D3(BJ)": 0.83}, {"member": "e⁻ + SiCl2(OSiMe3) → SiCl2 + OSiMe3⁻", "ωB97M-V": 0.82, "PBE0-D3(BJ)": 1.16, "r²SCAN-D4": 1.21, "B2GP-PLYP-D3(BJ)": 1.06, "CCSD(T)": 0.89}, {"member": "e⁻ + PCl2(OSiMe3) → PCl2 + OSiMe3⁻", "ωB97M-V": 1.57, "PBE0-D3(BJ)": 1.5, "r²SCAN-D4": 1.38, "B2GP-PLYP-D3(BJ)": 1.5, "CCSD(T)": 1.44}, {"member": "e⁻ + SbCl2(OSiMe3) → SbCl2 + OSiMe3⁻", "ωB97M-V": 0.94, "PBE0-D3(BJ)": 0.99, "r²SCAN-D4": 0.91, "B2GP-PLYP-D3(BJ)": 1.01, "CCSD(T)": 0.96}], "agreement": {"margin": 0.05, "all methods": {"on_each_member's_sign": {"agree": 10, "disagree": 0}, "on_each_pair's_order": {"agree": 37, "disagree": 4, "too_close_to_tell": 4}}, "PBE0-D3(BJ) against ωB97M-V": {"on_each_member's_sign": {"agree": 10, "disagree": 0}, "on_each_pair's_order": {"agree": 38, "disagree": 3, "too_close_to_tell": 4}, "mean_difference": 0.005, "mean_absolute_difference_as_percent_of_the_mean_size": 5.0, "mean_absolute_difference_in_changes_between_members_as_percent_of_their_mean_size": 12.9}, "r²SCAN-D4 against ωB97M-V": {"on_each_member's_sign": {"agree": 10, "disagree": 0}, "on_each_pair's_order": {"agree": 38, "disagree": 4, "too_close_to_tell": 3}, "mean_difference": -0.065, "mean_absolute_difference_as_percent_of_the_mean_size": 8.0, "mean_absolute_difference_in_changes_between_members_as_percent_of_their_mean_size": 17.2}, "B2GP-PLYP-D3(BJ) against ωB97M-V": {"on_each_member's_sign": {"agree": 10, "disagree": 0}, "on_each_pair's_order": {"agree": 37, "disagree": 3, "too_close_to_tell": 5}, "mean_difference": 0.038, "mean_absolute_difference_as_percent_of_the_mean_size": 5.3, "mean_absolute_difference_in_changes_between_members_as_percent_of_their_mean_size": 13.0}, "CCSD(T) against ωB97M-V": {"on_each_member's_sign": {"agree": 8, "disagree": 0}, "on_each_pair's_order": {"agree": 23, "disagree": 2, "too_close_to_tell": 3}, "mean_difference": -0.00125, "mean_absolute_difference_as_percent_of_the_mean_size": 5.3, "mean_absolute_difference_in_changes_between_members_as_percent_of_their_mean_size": 15.7}}}, {"quantity": "the threshold at 0 K of dissociative ionisation, in eV", "methods_and_checks": ["A threshold is the least energy that an electron has to bring for the parts at rest, with no barrier or resonance calculated, and a negative one means that the step gives out energy. Single points in PySCF, in a triple-zeta basis with diffuse functions (quadruple zeta for CCSD(T)), on ωB97X-D3(BJ) structures, with a shared spin–orbit shift and, unless the value is vertical, zero-point energy. A member may never have been made. Each ion has the lowest form that any start reached. Other isomers weren't searched for, and may lie lower. The check that follows covers only the members that are marked as within it. On 16 measured thresholds of dissociative ionisation (of halomethanes, three hydrides and three carbonyls), ωB97M-V is off by a mean of 0.25 eV (2.1%), which passes the limit of 3% that was set beforehand, as do its trends."], "members": [{"member": "e⁻ + ScCl2(OSiMe3) → ScCl2⁺ + OSiMe3 + 2 e⁻", "ωB97M-V": 12.92, "PBE0-D3(BJ)": 12.77, "r²SCAN-D4": 12.69, "B2GP-PLYP-D3(BJ)": 13.12, "CCSD(T)": 13.23}, {"member": "e⁻ + YCl2(OSiMe3) → YCl2⁺ + OSiMe3 + 2 e⁻", "ωB97M-V": 12.4, "PBE0-D3(BJ)": 12.21, "r²SCAN-D4": 12.16, "B2GP-PLYP-D3(BJ)": 12.49, "CCSD(T)": 12.6}, {"member": "e⁻ + LaCl2(OSiMe3) → LaCl2⁺ + OSiMe3 + 2 e⁻", "ωB97M-V": 11.67, "PBE0-D3(BJ)": 11.5, "r²SCAN-D4": 11.44, "B2GP-PLYP-D3(BJ)": 11.74, "CCSD(T)": 11.81}, {"member": "e⁻ + BCl2(OSiMe3) → BCl2⁺ + OSiMe3 + 2 e⁻", "ωB97M-V": 13.77, "PBE0-D3(BJ)": 13.74, "r²SCAN-D4": 13.62, "B2GP-PLYP-D3(BJ)": 13.83, "CCSD(T)": 13.9}, {"member": "e⁻ + AlCl2(OSiMe3) → AlCl2⁺ + OSiMe3 + 2 e⁻", "ωB97M-V": 13.48, "PBE0-D3(BJ)": 13.38, "r²SCAN-D4": 13.39, "B2GP-PLYP-D3(BJ)": 13.6, "CCSD(T)": 13.66}, {"member": "e⁻ + GaCl2(OSiMe3) → GaCl2⁺ + OSiMe3 + 2 e⁻", "ωB97M-V": 12.53, "PBE0-D3(BJ)": 12.43, "r²SCAN-D4": 12.48, "B2GP-PLYP-D3(BJ)": 12.69}, {"member": "e⁻ + InCl2(OSiMe3) → InCl2⁺ + OSiMe3 + 2 e⁻", "ωB97M-V": 11.79, "PBE0-D3(BJ)": 11.65, "r²SCAN-D4": 11.7, "B2GP-PLYP-D3(BJ)": 11.92}, {"member": "e⁻ + SiCl2(OSiMe3) → SiCl2⁺ + OSiMe3 + 2 e⁻", "ωB97M-V": 13.34, "PBE0-D3(BJ)": 13.36, "r²SCAN-D4": 13.3, "B2GP-PLYP-D3(BJ)": 13.52, "CCSD(T)": 13.57}, {"member": "e⁻ + PCl2(OSiMe3) → PCl2⁺ + OSiMe3 + 2 e⁻", "ωB97M-V": 12.96, "PBE0-D3(BJ)": 12.94, "r²SCAN-D4": 12.84, "B2GP-PLYP-D3(BJ)": 13.06, "CCSD(T)": 13.08}, {"member": "e⁻ + SbCl2(OSiMe3) → SbCl2⁺ + OSiMe3 + 2 e⁻", "ωB97M-V": 12.17, "PBE0-D3(BJ)": 12.05, "r²SCAN-D4": 12.01, "B2GP-PLYP-D3(BJ)": 12.26, "CCSD(T)": 12.29}], "agreement": {"margin": 0.05, "all methods": {"on_each_member's_sign": {"agree": 10, "disagree": 0}, "on_each_pair's_order": {"agree": 43, "disagree": 1, "too_close_to_tell": 1}}, "PBE0-D3(BJ) against ωB97M-V": {"on_each_member's_sign": {"agree": 10, "disagree": 0}, "on_each_pair's_order": {"agree": 43, "disagree": 0, "too_close_to_tell": 2}, "mean_difference": -0.1, "mean_absolute_difference_as_percent_of_the_mean_size": 0.8, "mean_absolute_difference_in_changes_between_members_as_percent_of_their_mean_size": 9.5}, "r²SCAN-D4 against ωB97M-V": {"on_each_member's_sign": {"agree": 10, "disagree": 0}, "on_each_pair's_order": {"agree": 44, "disagree": 0, "too_close_to_tell": 1}, "mean_difference": -0.14, "mean_absolute_difference_as_percent_of_the_mean_size": 1.1, "mean_absolute_difference_in_changes_between_members_as_percent_of_their_mean_size": 10.3}, "B2GP-PLYP-D3(BJ) against ωB97M-V": {"on_each_member's_sign": {"agree": 10, "disagree": 0}, "on_each_pair's_order": {"agree": 44, "disagree": 0, "too_close_to_tell": 1}, "mean_difference": 0.12, "mean_absolute_difference_as_percent_of_the_mean_size": 0.9, "mean_absolute_difference_in_changes_between_members_as_percent_of_their_mean_size": 6.5}, "CCSD(T) against ωB97M-V": {"on_each_member's_sign": {"agree": 8, "disagree": 0}, "on_each_pair's_order": {"agree": 27, "disagree": 0, "too_close_to_tell": 1}, "mean_difference": 0.179, "mean_absolute_difference_as_percent_of_the_mean_size": 1.4, "mean_absolute_difference_in_changes_between_members_as_percent_of_their_mean_size": 8.8}}}, {"quantity": "the threshold at 0 K of dissociative attachment, with the electron on what remains, in eV", "methods_and_checks": ["A threshold is the least energy that an electron has to bring for the parts at rest, with no barrier or resonance calculated, and a negative one means that the step gives out energy. Single points in PySCF, in a triple-zeta basis with diffuse functions (quadruple zeta for CCSD(T)), on ωB97X-D3(BJ) structures, with a shared spin–orbit shift and, unless the value is vertical, zero-point energy. A member may never have been made. Each ion has the lowest form that any start reached. Other isomers weren't searched for, and may lie lower. Thresholds of attachment aren't checked against measurements."], "members": [{"member": "e⁻ + ScCl2(OSiMe3) → ScCl2⁻ + OSiMe3", "note": "ωB97M-V is 0.37 eV from CCSD(T) for this value, so the main value is unsure. In the reference determinant of CCSD(T), ScCl2⁻ is a mixture of spins (⟨S²⟩ is 0.34, against 0.00 for a pure singlet), which makes CCSD(T) less sure.", "ωB97M-V": 4.18, "PBE0-D3(BJ)": 4.26, "r²SCAN-D4": 4.31, "B2GP-PLYP-D3(BJ)": 4.48, "CCSD(T)": 4.55}, {"member": "e⁻ + YCl2(OSiMe3) → YCl2⁻ + OSiMe3", "ωB97M-V": 4.25, "PBE0-D3(BJ)": 4.27, "r²SCAN-D4": 4.45, "B2GP-PLYP-D3(BJ)": 4.34, "CCSD(T)": 4.32}, {"member": "e⁻ + LaCl2(OSiMe3) → LaCl2⁻ + OSiMe3", "ωB97M-V": 4.53, "PBE0-D3(BJ)": 4.44, "r²SCAN-D4": 4.32, "B2GP-PLYP-D3(BJ)": 4.52, "CCSD(T)": 4.42}, {"member": "e⁻ + BCl2(OSiMe3) → BCl2⁻ + OSiMe3", "ωB97M-V": 5.14, "PBE0-D3(BJ)": 5.13, "r²SCAN-D4": 5.06, "B2GP-PLYP-D3(BJ)": 5.31, "CCSD(T)": 5.13}, {"member": "e⁻ + AlCl2(OSiMe3) → AlCl2⁻ + OSiMe3", "ωB97M-V": 3.32, "PBE0-D3(BJ)": 3.22, "r²SCAN-D4": 3.34, "B2GP-PLYP-D3(BJ)": 3.54, "CCSD(T)": 3.49}, {"member": "e⁻ + GaCl2(OSiMe3) → GaCl2⁻ + OSiMe3", "ωB97M-V": 1.29, "PBE0-D3(BJ)": 1.27, "r²SCAN-D4": 1.27, "B2GP-PLYP-D3(BJ)": 1.55}, {"member": "e⁻ + InCl2(OSiMe3) → InCl2⁻ + OSiMe3", "ωB97M-V": 0.39, "PBE0-D3(BJ)": 0.29, "r²SCAN-D4": 0.26, "B2GP-PLYP-D3(BJ)": 0.45}, {"member": "e⁻ + SiCl2(OSiMe3) → SiCl2⁻ + OSiMe3", "ωB97M-V": 2.64, "PBE0-D3(BJ)": 2.6, "r²SCAN-D4": 2.63, "B2GP-PLYP-D3(BJ)": 2.85, "CCSD(T)": 2.78}, {"member": "e⁻ + PCl2(OSiMe3) → PCl2⁻ + OSiMe3", "ωB97M-V": 2.84, "PBE0-D3(BJ)": 2.76, "r²SCAN-D4": 2.73, "B2GP-PLYP-D3(BJ)": 2.93, "CCSD(T)": 2.86}, {"member": "e⁻ + SbCl2(OSiMe3) → SbCl2⁻ + OSiMe3", "note": "The methods disagree on the spin of SbCl2⁻: the triplet is lower in PBE0-D3(BJ) and r²SCAN-D4, by up to 0.10 eV. The relaxed SbCl2⁻ is taken as the singlet in every method.", "ωB97M-V": 1.95, "PBE0-D3(BJ)": 1.93, "r²SCAN-D4": 1.95, "B2GP-PLYP-D3(BJ)": 2.15, "CCSD(T)": 2.12}], "agreement": {"margin": 0.05, "all methods": {"on_each_member's_sign": {"agree": 10, "disagree": 0}, "on_each_pair's_order": {"agree": 42, "disagree": 3}}, "PBE0-D3(BJ) against ωB97M-V": {"on_each_member's_sign": {"agree": 10, "disagree": 0}, "on_each_pair's_order": {"agree": 44, "disagree": 0, "too_close_to_tell": 1}, "mean_difference": -0.036, "mean_absolute_difference_as_percent_of_the_mean_size": 1.8, "mean_absolute_difference_in_changes_between_members_as_percent_of_their_mean_size": 3.7}, "r²SCAN-D4 against ωB97M-V": {"on_each_member's_sign": {"agree": 10, "disagree": 0}, "on_each_pair's_order": {"agree": 43, "disagree": 1, "too_close_to_tell": 1}, "mean_difference": -0.021, "mean_absolute_difference_as_percent_of_the_mean_size": 3.0, "mean_absolute_difference_in_changes_between_members_as_percent_of_their_mean_size": 7.8}, "B2GP-PLYP-D3(BJ) against ωB97M-V": {"on_each_member's_sign": {"agree": 10, "disagree": 0}, "on_each_pair's_order": {"agree": 43, "disagree": 1, "too_close_to_tell": 1}, "mean_difference": 0.159, "mean_absolute_difference_as_percent_of_the_mean_size": 5.3, "mean_absolute_difference_in_changes_between_members_as_percent_of_their_mean_size": 6.4}, "CCSD(T) against ωB97M-V": {"on_each_member's_sign": {"agree": 8, "disagree": 0}, "on_each_pair's_order": {"agree": 26, "disagree": 2}, "mean_difference": 0.103, "mean_absolute_difference_as_percent_of_the_mean_size": 3.7, "mean_absolute_difference_in_changes_between_members_as_percent_of_their_mean_size": 13.0}}}]}